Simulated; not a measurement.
{"formula": "Sc4ZrZn5", "space_group": "P4/mmm", "property": "magnetic ground state among collinear orders", "method": {"name": "r²SCAN", "program": "dft", "known_error": "On metals with no moment on V to Ni or in an f shell in our tests, it told rightly whether a magnet has a net moment or is an antiferromagnet in 4 of 7, gave moments to 7 of 18 that have no magnetic order, and made weak magnets' moments several times too large. Its competing phases and elements may have used any of our builds. Put on one zero, their energies agreed within 0.13 meV per atom in nine of ten, but about one magnetic run in fifty ended in another state."}, "notes": ["The moments are spins alone, and a site's is that within a sphere whose radius is about 0.4 of its atom's shortest bond.", "A label such as Sc1 counts that element's sites, in the structure's order."], "caution": "Some of these results are doubtful; see the notes after them.", "values": {"magnetic_order": "antiferromagnetic", "kind_of_order_is_decided_in_this_method": false, "net_moment_μB_per_formula_unit": 0.0, "site_moments_μB": {"Sc1": [0.03, -0.03], "Zr": [0.15, -0.15]}, "list_of_orders": [{"order": "the ground state's order (spins opposed in all of the Zr–Zr pairs at 16.72 Å)", "energy_meV_per_magnetic_atom": -1.0}, {"order": "parallel spins", "energy_meV_per_magnetic_atom": 0}, {"order": "no moments", "energy_meV_per_magnetic_atom": 4.0}]}, "structure": {"cell": {"a": 3.321, "c": 16.719}, "sites": [["Sc", "2g", 0, 0, 0.1996], ["Sc", "2g", 0, 0, 0.4], ["Zr", "1a", 0, 0, 0], ["Zn", "1d", 0.5, 0.5, 0.5], ["Zn", "2h", 0.5, 0.5, 0.1015], ["Zn", "2h", 0.5, 0.5, 0.2989]], "relaxed_in": "r²SCAN", "starting_structure": "a calculated one from the Alexandria database"}, "ground_state": {"method": "r²SCAN", "program": "dft", "energy_above_hull_meV_per_atom": 5}, "notes_on_the_results": {"notes": ["By their coarse meshes of k-points, the list's energies can be several meV off.", "The magnetic order is undecided, since the lowest states are too close to rank with confidence. The values are for one of them. Spins are parallel out to 16.61 Å, and opposed in all of the Zr–Zr pairs at 16.72 Å and in none at 16.93 Å. The spins form alternating (001) layers, 16.7 Å apart. DFT often gives a metal weak moments that the real one lacks, so this one's may not be real.", "This is the lowest state found from seven collinear starts. The list's distances and energies, per Zr, are from rougher runs with fewer k-points, on the structure relaxed from parallel spins. With the full k-points, and relaxed only where that promised a gain, this state lies 1.4 meV per Zr below parallel spins. Relaxing this order promised next to no gain, so its structure is the one to which the parallel start relaxed."]}}